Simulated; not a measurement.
{"series": "On ScF₃(100) at its fivefold site, one Sc atom takes one OiPr after another", "what_changes": "their number", "about": "These values are gathered from the members' own records, and the series may have further members that aren't given here. A pair of members is compared in the methods that have both. The methods disagree on it if two put it in opposite orders, each by more than any stated margin, and it's otherwise too close to tell if one is within that margin. Signs are counted likewise. A percentage is null where the mean size is within the margin. Agreement between methods doesn't show that they're right.", "quantities": [{"quantity": "the energy to take up the last ligand from its acid, in eV", "methods_and_checks": ["A model of a step in thermal atomic layer etching. Materials and reagents are varied systematically, so this pair needn't be a known or workable etch. Each value is the energy of its equation's right side less the left, so a large positive one is a very unfavourable step. What isn't in square brackets is a gas. Each gas is the one written molecule, though some would condense or form dimers, as those of Al and Ga do strongly. Plane-wave PAW DFT, with no zero-point terms. Learned potentials proposed the structures, r²SCAN+rVV10 converged them, and any other method is a single point on those. RPBE has no dispersion term, so can put a state that dispersion binds, as it does a large adsorbed molecule, far too high. This sort missed our check against the temperatures at which chlorosilanes and TiCl₄ begin to etch fluoride powders, which tests only an order. Over 17 cases, the energy of an atom's whole removal from one flat face in r²SCAN+rVV10 put 28 of 38 like pairs (74%) in the measured order, where the mark was 75% and chance gives 50%. Those cases rest on seven slabs, and no other ligand or sort of surface was tested. With two or more ligands on the atom, one search alone can miss a far lower form. "], "members": [{"member": "1", "note": "[surface] + iPrOH → [Sc with 1 OiPr] + HF. OiPr is isopropoxide. Its own record lists a doubt.", "r²SCAN+rVV10": 0.11, "HSE06-D3(BJ)": 0.18, "rev-vdW-DF2": 0.18, "RPBE": 0.77, "ωB97M-V": 0.04}, {"member": "2", "note": "[Sc with 1 OiPr] + iPrOH → [Sc with 2 OiPr] + HF. OiPr is isopropoxide. By a learned potential, the surface with 2 OiPr on its Sc atom and 2 F fewer is metastable by about 0.2 eV. Its own record lists a doubt.", "r²SCAN+rVV10": 0.57, "HSE06-D3(BJ)": 0.59, "rev-vdW-DF2": 0.64, "RPBE": 1.42, "ωB97M-V": 0.59}, {"member": "3", "note": "[Sc with 2 OiPr] + iPrOH → [Sc with 3 OiPr] + HF. With 3 OiPr, the Sc atom has moved 3.6 Å from its site, and is already partly removed. OiPr is isopropoxide. By a learned potential, the surface with 3 OiPr on its Sc atom and 3 F fewer is metastable by about 0.7 eV. Its own record lists a doubt.", "r²SCAN+rVV10": 0.74, "HSE06-D3(BJ)": 0.88, "rev-vdW-DF2": 0.79, "RPBE": 1.67, "ωB97M-V": 0.73}], "agreement": {"margin": 0.03, "all methods but RPBE": {"on_each_member's_sign": {"agree": 3, "disagree": 0}, "on_each_pair's_order": {"agree": 3, "disagree": 0}}, "all methods": {"on_each_member's_sign": {"agree": 3, "disagree": 0}, "on_each_pair's_order": {"agree": 3, "disagree": 0}}, "HSE06-D3(BJ) against r²SCAN+rVV10": {"on_each_member's_sign": {"agree": 3, "disagree": 0}, "on_each_pair's_order": {"agree": 3, "disagree": 0}, "mean_difference": 0.0767, "mean_absolute_difference_as_percent_of_the_mean_size": 16.2, "mean_absolute_difference_in_changes_between_members_as_percent_of_their_mean_size": 19.0}, "rev-vdW-DF2 against r²SCAN+rVV10": {"on_each_member's_sign": {"agree": 3, "disagree": 0}, "on_each_pair's_order": {"agree": 3, "disagree": 0}, "mean_difference": 0.0633, "mean_absolute_difference_as_percent_of_the_mean_size": 13.4, "mean_absolute_difference_in_changes_between_members_as_percent_of_their_mean_size": 3.2}, "ωB97M-V against r²SCAN+rVV10": {"on_each_member's_sign": {"agree": 3, "disagree": 0}, "on_each_pair's_order": {"agree": 3, "disagree": 0}, "mean_difference": -0.02, "mean_absolute_difference_as_percent_of_the_mean_size": 7.0, "mean_absolute_difference_in_changes_between_members_as_percent_of_their_mean_size": 14.3}, "RPBE against r²SCAN+rVV10": {"on_each_member's_sign": {"agree": 3, "disagree": 0}, "on_each_pair's_order": {"agree": 3, "disagree": 0}, "mean_difference": 0.813, "mean_absolute_difference_as_percent_of_the_mean_size": 171.8, "mean_absolute_difference_in_changes_between_members_as_percent_of_their_mean_size": 42.9}}}, {"quantity": "the energy for the atom to leave with its ligands, in eV", "methods_and_checks": ["A model of a step in thermal atomic layer etching. Materials and reagents are varied systematically, so this pair needn't be a known or workable etch. Each value is the energy of its equation's right side less the left, so a large positive one is a very unfavourable step. What isn't in square brackets is a gas. Each gas is the one written molecule, though some would condense or form dimers, as those of Al and Ga do strongly. Plane-wave PAW DFT, with no zero-point terms. Learned potentials proposed the structures, r²SCAN+rVV10 converged them, and any other method is a single point on those. RPBE has no dispersion term, so can put a state that dispersion binds, as it does a large adsorbed molecule, far too high. This sort missed our check against the temperatures at which chlorosilanes and TiCl₄ begin to etch fluoride powders, which tests only an order. Over 17 cases, the energy of an atom's whole removal from one flat face in r²SCAN+rVV10 put 28 of 38 like pairs (74%) in the measured order, where the mark was 75% and chance gives 50%. Those cases rest on seven slabs, and no other ligand or sort of surface was tested. With two or more ligands on the atom, one search alone can miss a far lower form. "], "members": [{"member": "1", "note": "[Sc with 1 OiPr] → [vacancy] + ScF₂(OiPr). In r²SCAN+rVV10 the vacancy can heal by 0.5 eV. Its own record lists a doubt.", "r²SCAN+rVV10": 5.42, "HSE06-D3(BJ)": 5.79, "rev-vdW-DF2": 5.06, "RPBE": 4.32, "ωB97M-V": 5.52}, {"member": "2", "note": "[Sc with 2 OiPr] → [vacancy] + ScF(OiPr)₂. By a learned potential, the surface with 2 OiPr on its Sc atom and 2 F fewer is metastable by about 0.2 eV. In r²SCAN+rVV10 the vacancy can heal by 0.5 eV. Its own record lists a doubt.", "r²SCAN+rVV10": 5.38, "HSE06-D3(BJ)": 5.68, "rev-vdW-DF2": 4.92, "RPBE": 3.5, "ωB97M-V": 5.45}, {"member": "3", "note": "[Sc with 3 OiPr] → [vacancy] + Sc(OiPr)₃. With 3 OiPr, the Sc atom has moved 3.6 Å from its site, and is already partly removed. By a learned potential, the surface with 3 OiPr on its Sc atom and 3 F fewer is metastable by about 0.7 eV. In r²SCAN+rVV10 the vacancy can heal by 0.5 eV. Its own record lists a doubt.", "r²SCAN+rVV10": 5.23, "HSE06-D3(BJ)": 5.34, "rev-vdW-DF2": 4.68, "RPBE": 2.46, "ωB97M-V": 5.28}], "agreement": {"margin": 0.03, "all methods but RPBE": {"on_each_member's_sign": {"agree": 3, "disagree": 0}, "on_each_pair's_order": {"agree": 3, "disagree": 0}}, "all methods": {"on_each_member's_sign": {"agree": 3, "disagree": 0}, "on_each_pair's_order": {"agree": 3, "disagree": 0}}, "HSE06-D3(BJ) against r²SCAN+rVV10": {"on_each_member's_sign": {"agree": 3, "disagree": 0}, "on_each_pair's_order": {"agree": 3, "disagree": 0}, "mean_difference": 0.26, "mean_absolute_difference_as_percent_of_the_mean_size": 4.9, "mean_absolute_difference_in_changes_between_members_as_percent_of_their_mean_size": 136.8}, "rev-vdW-DF2 against r²SCAN+rVV10": {"on_each_member's_sign": {"agree": 3, "disagree": 0}, "on_each_pair's_order": {"agree": 3, "disagree": 0}, "mean_difference": -0.457, "mean_absolute_difference_as_percent_of_the_mean_size": 8.5, "mean_absolute_difference_in_changes_between_members_as_percent_of_their_mean_size": 100.0}, "ωB97M-V against r²SCAN+rVV10": {"on_each_member's_sign": {"agree": 3, "disagree": 0}, "on_each_pair's_order": {"agree": 3, "disagree": 0}, "mean_difference": 0.0733, "mean_absolute_difference_as_percent_of_the_mean_size": 1.4, "mean_absolute_difference_in_changes_between_members_as_percent_of_their_mean_size": 26.3}, "RPBE against r²SCAN+rVV10": {"on_each_member's_sign": {"agree": 3, "disagree": 0}, "on_each_pair's_order": {"agree": 3, "disagree": 0}, "mean_difference": -1.92, "mean_absolute_difference_as_percent_of_the_mean_size": 35.9, "mean_absolute_difference_in_changes_between_members_as_percent_of_their_mean_size": 878.9}}}, {"quantity": "the energy of the whole removal from this site, in eV", "methods_and_checks": ["A model of a step in thermal atomic layer etching. Materials and reagents are varied systematically, so this pair needn't be a known or workable etch. Each value is the energy of its equation's right side less the left, so a large positive one is a very unfavourable step. What isn't in square brackets is a gas. Each gas is the one written molecule, though some would condense or form dimers, as those of Al and Ga do strongly. Plane-wave PAW DFT, with no zero-point terms. Learned potentials proposed the structures, r²SCAN+rVV10 converged them, and any other method is a single point on those. RPBE has no dispersion term, so can put a state that dispersion binds, as it does a large adsorbed molecule, far too high. This sort missed our check against the temperatures at which chlorosilanes and TiCl₄ begin to etch fluoride powders, which tests only an order. Over 17 cases, the energy of an atom's whole removal from one flat face in r²SCAN+rVV10 put 28 of 38 like pairs (74%) in the measured order, where the mark was 75% and chance gives 50%. Those cases rest on seven slabs, and no other ligand or sort of surface was tested. With two or more ligands on the atom, one search alone can miss a far lower form. "], "members": [{"member": "1", "note": "[surface] + iPrOH → [vacancy] + ScF₂(OiPr) + HF. In r²SCAN+rVV10 the vacancy can heal by 0.5 eV. Its own record lists a doubt.", "r²SCAN+rVV10": 5.53, "HSE06-D3(BJ)": 5.97, "rev-vdW-DF2": 5.24, "RPBE": 5.1, "ωB97M-V": 5.56}, {"member": "2", "note": "[surface] + 2 iPrOH → [vacancy] + ScF(OiPr)₂ + 2 HF. In r²SCAN+rVV10 the vacancy can heal by 0.5 eV. Its own record lists a doubt.", "r²SCAN+rVV10": 6.06, "HSE06-D3(BJ)": 6.45, "rev-vdW-DF2": 5.74, "RPBE": 5.7, "ωB97M-V": 6.07}, {"member": "3", "note": "[surface] + 3 iPrOH → [vacancy] + Sc(OiPr)₃ + 3 HF. In r²SCAN+rVV10 the vacancy can heal by 0.5 eV. Its own record lists a doubt.", "r²SCAN+rVV10": 6.65, "HSE06-D3(BJ)": 6.98, "rev-vdW-DF2": 6.3, "RPBE": 6.34, "ωB97M-V": 6.64}], "agreement": {"margin": 0.03, "all methods but RPBE": {"on_each_member's_sign": {"agree": 3, "disagree": 0}, "on_each_pair's_order": {"agree": 3, "disagree": 0}}, "all methods": {"on_each_member's_sign": {"agree": 3, "disagree": 0}, "on_each_pair's_order": {"agree": 3, "disagree": 0}}, "HSE06-D3(BJ) against r²SCAN+rVV10": {"on_each_member's_sign": {"agree": 3, "disagree": 0}, "on_each_pair's_order": {"agree": 3, "disagree": 0}, "mean_difference": 0.387, "mean_absolute_difference_as_percent_of_the_mean_size": 6.4, "mean_absolute_difference_in_changes_between_members_as_percent_of_their_mean_size": 9.8}, "rev-vdW-DF2 against r²SCAN+rVV10": {"on_each_member's_sign": {"agree": 3, "disagree": 0}, "on_each_pair's_order": {"agree": 3, "disagree": 0}, "mean_difference": -0.32, "mean_absolute_difference_as_percent_of_the_mean_size": 5.3, "mean_absolute_difference_in_changes_between_members_as_percent_of_their_mean_size": 5.4}, "ωB97M-V against r²SCAN+rVV10": {"on_each_member's_sign": {"agree": 3, "disagree": 0}, "on_each_pair's_order": {"agree": 3, "disagree": 0}, "mean_difference": 0.01, "mean_absolute_difference_as_percent_of_the_mean_size": 0.3, "mean_absolute_difference_in_changes_between_members_as_percent_of_their_mean_size": 3.6}, "RPBE against r²SCAN+rVV10": {"on_each_member's_sign": {"agree": 3, "disagree": 0}, "on_each_pair's_order": {"agree": 3, "disagree": 0}, "mean_difference": -0.367, "mean_absolute_difference_as_percent_of_the_mean_size": 6.0, "mean_absolute_difference_in_changes_between_members_as_percent_of_their_mean_size": 10.7}}}, {"quantity": "the energy of the whole removal from the bulk crystal, in eV", "methods_and_checks": ["A model of a step in thermal atomic layer etching. Materials and reagents are varied systematically, so this pair needn't be a known or workable etch. Each value is the energy of its equation's right side less the left, so a large positive one is a very unfavourable step. What isn't in square brackets is a gas. Each gas is the one written molecule, though some would condense or form dimers, as those of Al and Ga do strongly. Plane-wave PAW DFT, with no zero-point terms. Learned potentials proposed the structures, r²SCAN+rVV10 converged them, and any other method is a single point on those. RPBE has no dispersion term, so can put a state that dispersion binds, as it does a large adsorbed molecule, far too high. This sort missed our check against the temperatures at which chlorosilanes and TiCl₄ begin to etch fluoride powders, which tests only an order. Over 17 cases, the energy of an atom's whole removal from one flat face in r²SCAN+rVV10 put 28 of 38 like pairs (74%) in the measured order, where the mark was 75% and chance gives 50%. Those cases rest on seven slabs, and no other ligand or sort of surface was tested. With two or more ligands on the atom, one search alone can miss a far lower form. "], "members": [{"member": "1", "note": "[Sc's share of the crystal] + iPrOH → ScF₂(OiPr) + HF. Its own record lists a doubt.", "r²SCAN+rVV10": 4.26, "HSE06-D3(BJ)": 4.14, "rev-vdW-DF2": 3.73, "RPBE": 3.01, "ωB97M-V": 4.26}, {"member": "2", "note": "[Sc's share of the crystal] + 2 iPrOH → ScF(OiPr)₂ + 2 HF. Its own record lists a doubt.", "r²SCAN+rVV10": 4.78, "HSE06-D3(BJ)": 4.61, "rev-vdW-DF2": 4.23, "RPBE": 3.61, "ωB97M-V": 4.77}, {"member": "3", "note": "[Sc's share of the crystal] + 3 iPrOH → Sc(OiPr)₃ + 3 HF. Its own record lists a doubt.", "r²SCAN+rVV10": 5.37, "HSE06-D3(BJ)": 5.15, "rev-vdW-DF2": 4.79, "RPBE": 4.24, "ωB97M-V": 5.34}], "agreement": {"margin": 0.03, "all methods but RPBE": {"on_each_member's_sign": {"agree": 3, "disagree": 0}, "on_each_pair's_order": {"agree": 3, "disagree": 0}}, "all methods": {"on_each_member's_sign": {"agree": 3, "disagree": 0}, "on_each_pair's_order": {"agree": 3, "disagree": 0}}, "HSE06-D3(BJ) against r²SCAN+rVV10": {"on_each_member's_sign": {"agree": 3, "disagree": 0}, "on_each_pair's_order": {"agree": 3, "disagree": 0}, "mean_difference": -0.17, "mean_absolute_difference_as_percent_of_the_mean_size": 3.5, "mean_absolute_difference_in_changes_between_members_as_percent_of_their_mean_size": 9.0}, "rev-vdW-DF2 against r²SCAN+rVV10": {"on_each_member's_sign": {"agree": 3, "disagree": 0}, "on_each_pair's_order": {"agree": 3, "disagree": 0}, "mean_difference": -0.553, "mean_absolute_difference_as_percent_of_the_mean_size": 11.5, "mean_absolute_difference_in_changes_between_members_as_percent_of_their_mean_size": 4.5}, "ωB97M-V against r²SCAN+rVV10": {"on_each_member's_sign": {"agree": 3, "disagree": 0}, "on_each_pair's_order": {"agree": 3, "disagree": 0}, "mean_difference": -0.0133, "mean_absolute_difference_as_percent_of_the_mean_size": 0.3, "mean_absolute_difference_in_changes_between_members_as_percent_of_their_mean_size": 2.7}, "RPBE against r²SCAN+rVV10": {"on_each_member's_sign": {"agree": 3, "disagree": 0}, "on_each_pair's_order": {"agree": 3, "disagree": 0}, "mean_difference": -1.18, "mean_absolute_difference_as_percent_of_the_mean_size": 24.6, "mean_absolute_difference_in_changes_between_members_as_percent_of_their_mean_size": 10.8}}}]}